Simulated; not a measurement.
{"formula": "Sc3Sb2Te", "space_group": "Immm", "property": "surface energy and work function", "of": {"face": "(0 0 1)", "termination": "half a plane of ScTe, with Sb at 2.05 Å beneath it as cut"}, "method": {"name": "r²SCAN+rVV10 on a slab", "program": "dft", "known_error": "In our r²SCAN tests, work functions were 0.2 eV too low on average and up to 0.7 (37 faces of 16 crystals), and five elements' mean surface energies within 21% of measurement; compounds' are untested."}, "notes": ["The surface stress is rough: in our test on one face of a metal, it went from 0.8 to 1.9 N/m with the mesh and the thickness.", "The cut leaves half of one plane on each side, and a face that ends in a whole plane can have very different values.", "The cut breaks 8.2 Sc–Sb (2.92 Å) and 8.2 Sc–Te (2.99 Å) bonds per nm², for the two new faces together.", "The slab is bare and stoichiometric. A learned potential (PET-OMat) chose its cut and starting positions, from which r²SCAN+rVV10 relaxed it. A reconstruction may have been missed, and no other thickness was tried.", "The values leave out spin–orbit coupling."], "caution": "The crystal's structure or ground state is in some doubt; see the notes after the results.", "values": {"surface_energy_J_per_m2": 0.91, "work_function_eV": 3.36, "tensile_surface_stress_averaged_over_directions_N_per_m": 0.8, "outer_atoms_move_out_from_slab_middle_A": {"Sc": -0.42, "Te": 0.1}}, "structure": {"cell": {"a": 4.144, "b": 5.854, "c": 12.445}, "sites": [["Sc", "2a", 0, 0, 0], ["Sc", "4i", 0, 0, 0.3267], ["Sb", "4j", 0.5, 0, 0.1648], ["Te", "2d", 0.5, 0, 0.5]], "relaxed_in": "r²SCAN+rVV10", "starting_structure": "a calculated one from the Alexandria database", "slab": {"atoms": 36, "thickness_A": 18.7, "surface_cell": {"a": 5.85, "b": 8.29, "gamma": 90.0}}}, "ground_state": {"method": "r²SCAN+rVV10", "program": "dft", "energy_above_hull_meV_per_atom": 14, "magnetic_order": "none"}, "notes_on_the_results": {"notes": ["The remaining notes are on the crystal's structure and ground state.", "The crystal lies 14 meV per atom above another structure of this formula, one built by analogy with a form of Sc₃P₂Te, in space group P6_3/mmc."]}, "run_times": {"this_property": ["The learned potential PET-OMat, first guess at the structure, which DFT may not use (6 atoms): 6 s on 4 vCPUs (Intel Xeon).", "The learned potential PET-OMat, screening and relaxations of candidate slabs, 3 runs (at most 112 atoms): from 27 s (1 face) to 95 s (14 faces) on 16 vCPUs, summing to 2.6 min.", "r²SCAN+rVV10 relaxation in a fixed cell, 2 runs (cell with vacuum, 4 steps): 20 s (30 atoms, 27 k-points) and 42 s (36 atoms, 35 k-points) on 16 vCPUs (AMD EPYC).", "r²SCAN+rVV10 single point, 2 runs: 69 s (6 atoms, 1,610 k-points) and 3.5 min (30 atoms, 70 k-points, cell with vacuum) on 4 vCPUs (Intel Xeon Platinum 8488C).", "r²SCAN+rVV10 single point (36 atoms, 70 k-points, cell with vacuum): 45 s on 16 vCPUs (AMD EPYC).", "r²SCAN+rVV10 single point (12 atoms, 770 k-points): 5 s on one H100 GPU.", "r²SCAN+rVV10 relaxation in a fixed cell (36 atoms, 30 k-points, cell with vacuum, 5 steps): 2.0 min on 16 vCPUs (Intel Xeon).", "r²SCAN+rVV10 single point, 2 runs: 28 s (12 atoms, 728 k-points) and 3.0 min (36 atoms, 56 k-points, cell with vacuum) on 16 vCPUs.", "Together these used 3.0 vCPU-hours and 5 s of an H100.", "These runs were for 3 cuts of its faces together."]}}